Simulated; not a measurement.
{"formula": "CdAl4Sb4S", "space_group": "R3m", "property": "vacancy", "of": {"defect": "Cd vacancy", "charge": 0}, "method": {"name": "r²SCAN+rVV10 supercell, relaxed in a fixed cell", "program": "dft", "known_error": "In 25 pure metals the vacancy's energy was 0.3 eV from the measured one on average and up to 1.1 eV off, and five vacancies other than O's in compounds with a gap were 0.2 to 1.1 eV too low; no alloy or metallic compound was checked, and of magnetic compounds only two oxides, whose O vacancies were 0.3 and 0.9 eV too high."}, "notes": ["It is in a supercell of 70 atoms that repeats every 11.4 Å.", "This functional tends to spread holes that may really be localised, with a distortion and a deep level, and no starting structure was made to localise a single one.", "Only the neutral defect was calculated, though in a crystal with a gap a charged one may cost less.", "The values leave out spin–orbit coupling.", "The remaining notes are on the crystal's structure and ground state.", "Without spin–orbit coupling, a narrow gap in r²SCAN+rVV10 of a compound of Sb, Te, Hg or Tl can be too wide as well as too narrow.", "With spin–orbit coupling a gap in r²SCAN+rVV10 is usually too narrow, so it needn't be nearer the real one than the gap without."], "caution": "Some of these results are doubtful; see the notes after them.", "structure": {"cell": {"a": 4.325, "c": 52.529}, "sites": [["Cd", "3a", 0, 0, 0], ["Al", "3a", 0, 0, 0.1961], ["Al", "3a", 0, 0, 0.3936], ["Al", "3a", 0, 0, 0.5973], ["Al", "3a", 0, 0, 0.7948], ["Sb", "3a", 0, 0, 0.1452], ["Sb", "3a", 0, 0, 0.5465], ["Sb", "3a", 0, 0, 0.744], ["Sb", "3a", 0, 0, 0.9475], ["S", "3a", 0, 0, 0.3504]], "relaxed_in": "r²SCAN+rVV10", "starting_structure": "a calculated one, made by putting other elements into a structure from the Materials Project or the Crystallography Open Database and relaxing it with the learned potential PET-OMat"}, "values": {"formation_energy_with_its_atom_put_in_its_element_eV": 2.08, "the_same_with_no_atom_moved_eV": 2.39, "element_as": "hcp Cd (space group P6_3/mmc)", "change_of_net_moment_muB": null}, "ground_state": {"method": "r²SCAN+rVV10", "program": "dft", "energy_above_hull_meV_per_atom": 16, "magnetic_order": "none"}, "notes_on_the_results": {"notes": ["Relaxing moves the nearest atoms: 3 S by under 0.01 Å; 1 Sb by 0.11 Å outwards.", "It has a moment of 1.04 μB. This cell's electrons don't divide between the spins in whole numbers, as a lone defect's would, so its moment is unsure. The crystal's gap in r²SCAN+rVV10 is 0.99 eV, and the vacancy leaves 1.0 empty states in it, about 0.4 eV above the valence band, and 1.0 holes in the valence band or near it. Electrons or holes crowd the band of so small a cell, and an estimate of that, 0.09 eV, has been taken off the energy.", "A learned potential (PET-OMat) gave DFT its first guess, and found no other low minimum by pushing the atoms around this vacancy. Two further starting structures for DFT had a new bond between two of the vacancy's anions. Those gave no clearly lower form.", "The crystal lies above a mixture that has elemental Cd, so Cd's chemical potential in it may be above the element's, which would raise the energy by as much."]}, "run_times": {"this_property": ["The learned potential PET-OMat, relaxations of a supercell with a vacancy (69 atoms, 1 defect position): 48 s on 16 vCPUs (AMD EPYC).", "r²SCAN+rVV10 relaxation in a fixed cell, 7 runs (8 k-points): from 38 s (70 atoms, 5 steps) to 1.9 min (69 atoms, 9 steps) on 16 vCPUs (AMD EPYC), summing to 11 min.", "r²SCAN+rVV10 single point, 9 runs: from 14 s (10 atoms, 168 k-points) to 3.0 min (69 atoms, 24 k-points, spin-polarised) on 16 vCPUs, summing to 13 min.", "r²SCAN+rVV10 single point (10 atoms, 56 k-points): 19 s on 4 vCPUs (AMD EPYC).", "Together these used 6.8 vCPU-hours.", "Its runs, timed or not, include those on the perfect crystal, but not any shared ones behind its element's energy."]}}